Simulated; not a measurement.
{"formula": "Mg3AuAl3Ge2", "space_group": "P-62m", "property": "optical response and colour of a metal", "method": {"name": "r²SCAN", "program": "dft", "known_error": "In our tests on 21 metals, its reflectance near 633 nm missed the measured one by 4 percentage points in the median, but by 19 to 28 in copper, TiN and AuAl₂, and in an earlier test by 38 in VN."}, "notes": ["The spectrum is that of independent particles, without local fields or spin–orbit coupling. The free electrons' damping isn't calculated, but taken as 0.1 eV. The transitions between bands are smeared by 0.1 eV, and their lifetimes, which would smooth peaks and dips, are left out.", "A reflectance is a flat surface's at normal incidence, and the colour is that of its mirror reflection in daylight. They and ε are means over polarisations. The film is free-standing and has that mean ε, and the sunlight is AM1.5G. The sphere is far smaller than the wavelength, and a value for a range is a mean over photon energy. The dip is the lowest clear local minimum from 390 to 750 nm, and its place is only rough.", "The lowest plasmon is taken as the first energy at which ε₁ rises through zero with an ε₂ under 2, or under 5 if that zero is sharp. The strongest peak of energy loss can lie far higher. Over 8 eV ε₁ often grazes zero, so the plasmon can be many eV wide, and another zero could have counted. Its energy hasn't been tested against measurement."], "values": {"unscreened_plasma_energy_of_free_electrons_eV": 3.39, "least_unscreened_plasma_energy_over_polarisations_eV": 3.3, "polarisation_of_plasmon_and_onset": "none, as they are those of the mean ε", "lowest_plasmon_eV": 15.42, "interband_onset_eV": null, "reflectance_percent": {"450 nm": 60, "550 nm": 58, "633 nm": 61, "650 nm": 61}, "permittivity_at_633_nm": {"ε1": 19, "ε2": 37}, "dip_in_reflectance": {"wavelength_nm": 520, "reflectance_percent": 57}, "interband_ε2": {"0.5 eV": 8.9, "0.75 eV": 9.5, "1 eV": 5.0, "1.25 eV": 21, "1.5 eV": 31, "2 eV": 38, "3 eV": 31, "5 eV": 6.5}, "colour_CIELAB": {"L*": 81, "a*": 4, "b*": -1, "C*": 4}, "sunlight_absorbed_by_an_opaque_piece_percent": 44, "daylight_through_a_10_nm_film_percent": 11, "width_of_hyperbolic_range_eV": 0.0, "absorption_of_a_small_sphere_in_water_um2_per_um3": {"400 to 700 nm": 7.2, "700 to 1350 nm": 1.9}, "mean_interband_ε2_from_800_to_2500_nm": 15}, "structure": {"cell": {"a": 6.725, "c": 4.113}, "sites": [["Mg", "3f", 0.4085, 0, 0], ["Au", "1a", 0, 0, 0], ["Al", "3g", 0.7531, 0, 0.5], ["Ge", "2d", "1/3", "2/3", 0.5]], "relaxed_in": "r²SCAN", "starting_structure": "a calculated one from the Alexandria database"}, "ground_state": {"method": "r²SCAN", "program": "dft", "energy_above_hull_meV_per_atom": 32, "magnetic_order": "none"}, "notes_on_the_results": {"notes": ["The free electrons' plasma energy is 3.39 eV (3.3 across c and 3.6 along c). The mean ε₁ first rises through zero at 0.59 eV, but with an ε₂ of 15 that is too damped to count as a plasmon. The lowest zero that is sharp, or has little loss, is the plasmon at 15.42 eV.", "Up to 8 eV, the mean ε₂ of the transitions between bands has local peaks of 10 at 0.6 eV and 39 at 2.0 eV. It is already over 1 at 0.3 eV, the lowest energy that is looked at, so no onset is given. A clear window, in which it stays under 1 just above the plasmon, is looked for only where the plasmon lies under 5 eV.", "At 633 nm, by axis, ε is 31 + 41i across c and −4.8 + 31i along c. Depending on the polarisation, it reflects 61% across c and 63% along c, a contrast of 3 points by the unrounded values.", "Between 0.5 and 5 eV, a small sphere of it in water absorbs with its most prominent peak at 0.61 eV, where its cross-section for each volume is 3.9 μm² per μm³ and ε is −1.5 + 13i for the polarisation that absorbs most. By 5 eV that cross-section has risen further, to 53. The sphere's plasmon needs ε₁ near −3.5 and a small ε₂.", "From 2.64 eV to 3.17 eV, ε₁ is negative for one polarisation and positive for another, and that is the widest of several such stretches. But to count as hyperbolic it has to be larger in size than ε₂ in both, and no such range is 0.05 eV wide. Within that stretch it comes nearest at 2.95 eV, where ε is −14 + 36i across c and 10 + 26i along c."]}, "run_times": {"this_property": ["r²SCAN single point with independent-particle optics (9 atoms, 539 k-points, 48 empty bands, k·p interpolation between the k-points): 21 min on 4 vCPUs (AMD EPYC)."]}}